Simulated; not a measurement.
{"series": "NH2* → NH* + H* on Rh(211)", "what_changes": "the layer that covers the face", "about": "These values are gathered from the members' own records, and the series may have further members that aren't given here. A pair of members is compared in the methods that have both. The methods disagree on it if two put it in opposite orders, each by more than any stated margin, and it's otherwise too close to tell if one is within that margin. Signs are counted likewise. A percentage is null where the mean size is within the margin. Agreement between methods doesn't show that they're right.", "quantities": [{"quantity": "the top above the reactants, in eV", "methods_and_checks": ["Plane-wave PAW DFT. rev-vdW-DF2 made the structures and vibrations, from starts that learned potentials proposed, and r²SCAN+rVV10, optB88-vdW and RPBE are single points on those structures. optB88-vdW is close kin to rev-vdW-DF2, so their agreement shows little. RPBE has no dispersion, so it binds large fragments too weakly, to the slab and to each other. A star marks what is adsorbed. Energies are electronic, with no zero-point energy unless they say so. PET-MAD ran with D3 dispersion. A covered cell keeps its whole layer, and no barrier to getting through that is counted. Against 15 barriers of small molecules on Ru, Rh, Ir and NiAl, derived from measurements (three are those of functionals that match molecular beams, one of them RPBE), the mean absolute error was 0.41 eV (46% of the mean size) in rev-vdW-DF2, 0.50 (55%) in r²SCAN+rVV10, 0.35 (39%) in optB88-vdW and 0.16 (18%) in RPBE. On average rev-vdW-DF2 put the 7 from the gas 0.56 eV (77%) too low, the 5 splittings on the surface 0.29 eV (31%) too low and the 3 recombinations 0.28 eV (22%) too high. In rev-vdW-DF2, 29 differences between them of over 0.2 eV (0.87 on average) were 58% off, and 86% had the right sign. So rev-vdW-DF2 missed our pass mark (0.2 eV and 25%, with differences under 50% off and 85% right in sign). RPBE met it. Trends between faces are barely tested. No measured case had a halogen, a precursor or a large ligand, or was on Mo or a silicide. That check is of clean faces. Among spectators only two values were checked, water's binding among O on Ru and CO's barrier to burning among O on Rh (with 0.44 of a layer, against the measured 0.5), and the mean absolute error was 0.18 eV (20% of the mean size) in rev-vdW-DF2, 0.33 (37%) in r²SCAN+rVV10, 0.18 (21%) in optB88-vdW and 0.27 (30%) in RPBE. These are too few for a pass."], "members": [{"member": "none", "rev-vdW-DF2": 1.26, "r²SCAN+rVV10": 1.29, "optB88-vdW": 1.35, "RPBE": 1.44}, {"member": "NH*, 10 in the cell, or 9.4 a nm²", "rev-vdW-DF2": 1.73, "r²SCAN+rVV10": 1.91, "optB88-vdW": 1.72, "RPBE": 1.76}], "agreement": {"margin": 0.05, "all methods but RPBE": {"on_each_member's_sign": {"agree": 2, "disagree": 0}, "on_each_pair's_order": {"agree": 1, "disagree": 0}}, "all methods": {"on_each_member's_sign": {"agree": 2, "disagree": 0}, "on_each_pair's_order": {"agree": 1, "disagree": 0}}, "r²SCAN+rVV10 against rev-vdW-DF2": {"on_each_member's_sign": {"agree": 2, "disagree": 0}, "on_each_pair's_order": {"agree": 1, "disagree": 0}, "mean_difference": 0.105, "mean_absolute_difference_as_percent_of_the_mean_size": 7.0, "mean_absolute_difference_in_changes_between_members_as_percent_of_their_mean_size": 31.9}, "optB88-vdW against rev-vdW-DF2": {"on_each_member's_sign": {"agree": 2, "disagree": 0}, "on_each_pair's_order": {"agree": 1, "disagree": 0}, "mean_difference": 0.04, "mean_absolute_difference_as_percent_of_the_mean_size": 3.3, "mean_absolute_difference_in_changes_between_members_as_percent_of_their_mean_size": 21.3}, "RPBE against rev-vdW-DF2": {"on_each_member's_sign": {"agree": 2, "disagree": 0}, "on_each_pair's_order": {"agree": 1, "disagree": 0}, "mean_difference": 0.105, "mean_absolute_difference_as_percent_of_the_mean_size": 7.0, "mean_absolute_difference_in_changes_between_members_as_percent_of_their_mean_size": 31.9}}}]}